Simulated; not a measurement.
{"formula": "CuZn2AlS4", "space_group": "I-42m", "property": "surface energy and band edges", "of": {"face": "(1 0 1)", "termination": "half a plane of Cu, with S at 0.63 Å beneath it as cut"}, "method": {"name": "r²SCAN on a slab, with HSE06 for the band edges that are marked so", "program": "dft", "known_error": "In our tests on ten faces, ionisation energies were on average 0.4 eV off in HSE06 and 0.8 in r²SCAN, and up to 1.1 and 1.7 too low (MgO), and seven faces' affinities 0.3 and 0.4 eV off on average, and up to 0.9 and 1.2; the surface energy is untested."}, "notes": ["The cut leaves half of one plane on each side, and a face that ends in a whole plane can have very different values.", "The cut breaks 6.3 Cu–S (2.31 Å) and 6.3 Zn–S (2.33 Å) bonds per nm², for the two new faces together.", "The slab is bare and stoichiometric. A learned potential (PET-OMat) chose its cut and starting positions, from which r²SCAN relaxed it, with its middle held. A reconstruction may have been missed.", "The remaining notes are on the crystal's structure and ground state.", "r²SCAN puts Cu's and Ag's filled d levels too high, so such a compound's gap is typically 0.6 to 1.1 eV too narrow, and can close."], "structure": {"cell": {"a": 5.343, "c": 10.63}, "sites": [["Cu", "2a", 0, 0, 0], ["Zn", "4d", 0, 0.5, 0.25], ["Al", "2b", 0, 0, 0.5], ["S", "8i", 0.2463, 0.2463, 0.3786]], "relaxed_in": "r²SCAN", "starting_structure": "a calculated one, made by putting other elements into a structure from the Materials Project or the Crystallography Open Database and relaxing it with the learned potential PET-OMat", "slab": {"atoms": 80, "thickness_A": 23.9, "surface_cell": {"a": 5.34, "b": 11.9, "gamma": 90.0}}}, "values": {"surface_energy_J_per_m2": 0.64, "ionisation_energy_eV": 5.66, "electron_affinity_eV": 3.47, "ionisation_energy_hse06_eV": 6.34, "electron_affinity_hse06_eV": 3.25, "gap_at_face_eV": 2.19, "tensile_surface_stress_averaged_over_directions_N_per_m": -0.3, "outer_atoms_move_out_from_slab_middle_A": {"Cu": -0.87}}, "ground_state": {"method": "r²SCAN", "program": "dft", "energy_above_hull_meV_per_atom": 1, "magnetic_order": "none"}, "run_times": {"this_property": ["The learned potential PET-OMat, first guess at the structure, which DFT may not use (8 atoms): 9 s on 4 vCPUs (Intel Xeon).", "The learned potential PET-OMat, screening and relaxations of candidate slabs, 3 runs (at most 128 atoms): from 30 s (1 face) to 3.0 min (13 faces) on 16 vCPUs (Intel Xeon), summing to 4.5 min.", "r²SCAN single point, 5 runs (cell with vacuum): from 15 s (40 atoms, 16 k-points) to 47 s (80 atoms, 8 k-points) on 16 vCPUs, summing to 2.1 min.", "r²SCAN single point, 8 runs: from 9 s (8 atoms, 112 k-points) to 39 s (24 atoms, 16 k-points, cell with vacuum) on 4 vCPUs, summing to 2.9 min.", "r²SCAN relaxation in a fixed cell, 2 runs (24 atoms, 9 k-points, cell with vacuum): 12 s (4 steps) and 57 s (5 steps) on 4 vCPUs.", "r²SCAN relaxation in a fixed cell, 4 runs (cell with vacuum): from 10 s (32 atoms, 9 k-points, 2 steps) to 46 s (80 atoms, 6 k-points, 4 steps) on 16 vCPUs (AMD EPYC), summing to 97 s.", "r²SCAN single point with band energies, 3 runs (cell with vacuum): from 26 s (32 atoms, 16 k-points, bands at 28 k-points) to 2.0 min (80 atoms, 8 k-points, bands at 18 k-points) on 16 vCPUs (AMD EPYC), summing to 3.0 min.", "r²SCAN single point with band energies (8 atoms, 75 k-points, bands at 1 k-point): 7 s on 4 vCPUs (AMD EPYC).", "HSE06 single point (8 atoms, 75 k-points): 8 s on 16 vCPUs (AMD EPYC).", "HSE06 single point, 3 runs (cell with vacuum): from 2.7 min (24 atoms, 4 k-points) to 28 min (48 atoms, 6 k-points) on 16 vCPUs (AMD EPYC), summing to 33 min.", "Together these used 12 vCPU-hours.", "These runs were for 3 cuts of its faces together."]}}